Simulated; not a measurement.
{"formula": "RbMnSbCl6", "space_group": "P312", "property": "magnetic ground state among collinear orders", "method": {"name": "r²SCAN+U+rVV10 (U = 1.7 eV on Mn)", "program": "dft", "known_error": "On oxides and halides with a U in our tests, it told rightly whether a magnet has a net moment or is an antiferromagnet in 158 of 184, missed measured ordered moments by 0.3 μB on average, and gave an order to 10 of 11 that really have none. Its competing phases and elements may have used any of our builds. Put on one zero, their energies agreed within 0.13 meV per atom in nine of ten, but about one magnetic run in fifty ended in another state."}, "notes": ["The moments are spins alone, and a site's is that within a sphere whose radius is about 0.4 of its atom's shortest bond.", "The values with spin–orbit coupling rest on a further run, with no atom moved and the spins started along c. All the others leave it out.", "In our tests on five chlorides and bromides, the gap in r²SCAN with a U was up to 1.5 eV too narrow.", "With spin–orbit coupling a gap in r²SCAN+U+rVV10 is usually too narrow, so it needn't be nearer the real one than the gap without."], "caution": "Some of these results are doubtful; see the notes after them.", "structure": {"cell": {"a": 6.77, "c": 7.025}, "sites": [["Rb", "1a", 0, 0, 0], ["Mn", "1d", "1/3", "2/3", 0.5], ["Sb", "1f", "2/3", "1/3", 0.5], ["Cl", "6l", 0.0132, 0.3792, 0.7118]], "relaxed_in": "r²SCAN+U+rVV10 (U = 1.7 eV on Mn)", "starting_structure": "a calculated one from the Alexandria database"}, "values": {"magnetic_order": "antiferromagnetic", "kind_of_order_is_decided_in_this_method": false, "net_moment_μB_per_formula_unit": 0.0, "site_moments_μB": {"Mn": [4.5, -4.5]}, "with_spin_orbit": {"sizes_of_spin_moments_μB": {"Mn": 4.5}}, "without_it_on_the_same_k_points": {"sizes_of_spin_moments_μB": {"Mn": 4.5}}, "list_of_orders": [{"order": "the ground state's order (spins opposed in 2/3 of the Mn–Mn pairs at 6.77 Å and all at 7.03 Å)", "energy_meV_per_magnetic_atom": -0.3}, {"order": "spins opposed in 2/3 of the Mn–Mn pairs at 6.77 Å and none at 7.03 Å", "energy_meV_per_magnetic_atom": -0.3}, {"order": "spins opposed in none of the Mn–Mn pairs at 6.77 Å and all at 7.03 Å", "energy_meV_per_magnetic_atom": -0.1}, {"order": "parallel spins", "energy_meV_per_magnetic_atom": 0}]}, "ground_state": {"method": "r²SCAN+U+rVV10", "program": "dft", "energy_above_hull_meV_per_atom": 43}, "notes_on_the_results": {"notes": ["By their coarse meshes of k-points, the list's energies can be several meV off.", "The lowest orders that were compared lie within 1 meV per magnetic atom of each other, so in this method the crystal would order only below about 10 K, if at all, unless other pairs of spins couple more strongly.", "The magnetic order is undecided, since the lowest states are too close to rank with confidence. One of them has a net moment of 5.0 μB per formula unit, and the values are for another. Spins are opposed in 2/3 of the Mn–Mn pairs at 6.77 Å and in all at 7.03 Å. The spins form alternating (101) layers, 4.5 Å apart. With its spins parallel, the net moment is 5.00 μB per formula unit, which counts the spin outside the spheres too.", "This is the lowest state found from four collinear starts. The list's distances and energies, per Mn, are from rougher runs with fewer k-points, on the structure relaxed from parallel spins. With the full k-points, and relaxed only where that promised a gain, this state lies 0.3 meV per Mn below parallel spins. Relaxing this order promised next to no gain, so its structure is the one to which the parallel start relaxed. The gap depends on the order: in r²SCAN+U+rVV10 and on the same k-points, another state, with a net moment of 5.0 μB per formula unit, has a gap that is 0.06 eV narrower."]}}